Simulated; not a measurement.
{"formula": "NaGdPo2", "space_group": "R-3m", "property": "magnetocrystalline anisotropy and orbital moments", "method": {"name": "r²SCAN with spin–orbit coupling, in the projected form, by second variation, and then self-consistently", "program": "dft", "known_error": "On insulators of Gd and Eu in our tests, the results that passed our checks missed the measured anisotropy by up to 0.4 meV for each such atom. r²SCAN has no unique form for spins that can tilt. On 60 random magnets with small cells, in the DFT code but with older PAW data and coarser k-meshes, the spin–orbit part in its multicollinear form, which we trust less, differed from the projected form's by a median of 21%, and had the other sign for 6."}, "notes": ["These values belong to the calculated collinear order, which may well not be the real one, and another order would have others.", "A half-filled f shell has next to no orbital moment, so its own anisotropy is small. In our tests on gadolinium and on compounds of it and of europium, the results that passed our checks missed the measured anisotropy by up to 0.4 meV for each such atom in insulators, in r²SCAN, and by up to 1.8 in metals, in PBEsol.", "The anisotropy is for 0 K, and includes the dipolar energy. We haven't tested the orbital moments against measurements.", "The remaining notes are on the crystal's structure and ground state.", "Nearly all the compounds of Po from which the hull is built are copies of like elements' compounds, so a missing competing phase is likelier than usual.", "Without spin–orbit coupling, the gap in r²SCAN+rVV10 of a compound of Pb, Bi or Po can be far wider than the real one, as it is in PbTe and Bi₂Te₃.", "With spin–orbit coupling a gap in r²SCAN+rVV10 is usually too narrow, so it needn't be nearer the real one than the gap without.", "r²SCAN+rVV10 can choose the wrong magnetic order, or give one to a crystal that really has none."], "structure": {"cell": {"a": 4.53, "c": 22.839}, "sites": [["Na", "3a", 0, 0, 0], ["Gd", "3b", 0, 0, 0.5], ["Po", "6c", 0, 0, 0.2467]], "relaxed_in": "r²SCAN+rVV10", "starting_structure": "a guess, made by putting other elements into another crystal's structure, with its cell estimated from like compounds, by learned potentials and a fit to DFT's volumes"}, "values": {"anisotropy_constant_MJ_per_m3": 0.56, "anisotropy_energy_meV_per_magnetic_atom": 0.48, "easy_axis": "[0.50 1 0.60]", "hard_axis": "[0.50 1 −0.05]", "direction_is_clear_of_the_known_error": true, "orbital_moments_μB": {"spins along [0.50 1 0.60]": {"Gd": 0.036, "Po": 0.003}, "spins along a": {"Gd": 0.031, "Po": 0.002}}}, "ground_state": {"method": "r²SCAN+rVV10", "program": "dft", "energy_above_hull_meV_per_atom": 0, "magnetic_order": "antiferromagnetic"}, "notes_on_the_results": {"notes": ["In the calculated order, spins are opposed in 2/3 of the Gd–Gd pairs at 4.53 Å. The real crystal's pattern can be another.", "Spin–orbit coupling is added to the collinear state by second variation, and then self-consistently. In r²SCAN the spin moments within atomic spheres are Gd ±7.04 μB. Without spin–orbit coupling, and on a rough k-mesh, the gap is about 1.3 eV. With the coupling, the narrowest in the self-consistent runs is 0.60 eV.", "The easiest direction is [0.50 1 0.60]. Spins along a cost 0.48 meV per magnetic atom more, and along [0.50 1 −0.05], the hardest, 1.15. The barrier between the first two is K = 0.56 MJ/m³, to within about 0.05 from the k-points and their smearing. The order has less symmetry than the crystal, and this is for the domain whose spins are reversed by the shortest step along [110] and kept by that along a.", "In meV per magnetic atom, the energy along a less that along [0.50 1 0.60] is made of +0.52 from spin–orbit coupling in second variation, +0.00 from making it self-consistent and −0.04 from the dipolar fields between the atoms (without a sample's shape). Half the change in each element's spin–orbit energy is Na +0.00, Gd +0.27, Po +0.38. That splits what two elements cause together equally between them, and would add up to the first part if second order were exact.", "Orbital moments are means over a site's atoms, projected on orthogonalised (Löwdin) atomic orbitals, in second variation, and positive where parallel to the atom's spin.", "The dipolar part is summed over the spin density of the run without spin–orbit coupling. It leaves out each atom's field on itself, taking an atom to be all the points that lie nearest to it.", "In its projected form, r²SCAN sees the spin density only along the direction that is being tested, so a tilt of the spins away from that direction has no exchange field.", "The finest k-mesh has 288 points, with a smearing of 0.05 eV. The directions are compared by their free energies at that smearing. The PAW data and the cutoff, of 429 eV, are the defaults of the DFT code."]}, "run_times": {"this_property": ["r²SCAN single point (8 atoms, 36 k-points, spin-polarised): 6 s on 16 vCPUs (Intel Xeon).", "NumPy and SciPy, dipolar sum over the spin density: 2 s on 16 vCPUs (Intel Xeon).", "r²SCAN single point with force-theorem magnetic anisotropy, continued from the converged state, 2 runs (8 atoms, 36 k-points, spin-polarised): 12 s and 37 s (288-point k-mesh for the non-self-consistent bands) on 16 vCPUs (Intel Xeon).", "r²SCAN+SOC single point, 4 runs (8 atoms, 288 k-points, non-collinear): 38 to 42 s each on 16 vCPUs (Intel Xeon), summing to 2.6 min.", "Together these used 58 vCPU-minutes."]}}